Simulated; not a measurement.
{"material": "amorphous TiO₂", "defect": "electrons trapped by the film itself, singly and as a closed-shell pair", "method": "These results are calculated by density functional theory, in the hybrid HSE06 unless a key names another functional. The film is modelled by 6 periodic cells, with no surface, which were chosen from 8 for a low energy and a wide gap. First the learned potential PET-MAD-S 1.6 quenched them from the melt at about 50 K/ps, with springs to keep hot anions from pairing. r²SCAN then aged each by keeping whichever of over 100 local disturbances lowered it, and r²SCAN+rVV10 relaxed it to zero stress. Plain r²SCAN then relaxed its atoms once more. Each site is one cell, with the deepest trap that was found in it at each charge. A pair can lie elsewhere than a single carrier, or switch several bonds, so U needn't be one trap's. Our plane-wave PAW DFT code relaxed each charge at fixed volume and spin, first in r²SCAN (500 eV) from distorted starts and from the neighbouring charges' structures, and then in HSE06 (450 eV) from the best of those, at Γ. Spin–orbit coupling and zero-point motion are left out. Charged cells have Kumagai and Oba's correction, and vertical levels that of Gake et al., both in our own code, with the film's dielectric constants from perturbation theory in r²SCAN, at Γ in one to three of its cells.", "known_error": "In our tests, mostly on vacancies, H and main-group guests in oxides and nitrides, a site's thermodynamic level in HSE06 moved by 0.05 eV in VASP at the same structures (root mean square), by 0.2 in a cell four times as large, and by 0.2 with 60% more starts, which moved a mean of six sites by 0.1. Most hardly moved, and a few by 1 eV or more. Those starts moved HSE06's vertical levels by 0.4 eV, and formation energies in both HSE06 and r²SCAN by 0.2, apart from two sites in Si₃N₄. Where we compared them, HSE06's gaps of such cells lay from about 1.5 eV under measured ones (SiO₂ and AlN) to about 1 over (Nb₂O₅), so whether a level near an edge is in a real film's gap isn't settled.", "check_against_measurements": "In HSE06, eleven vertical levels in amorphous oxides were 0.9 eV from measured absorption, photoemission and detrapping energies (root mean square), which misses our bar of 0.6, though an absorption also has the attraction that these leave out. The error in a change was 1.2 eV, against 2.1 for predicting none. HSE06's thermodynamic levels in two silicate glasses failed against redox potentials in melts: under 80% of pairs were in order, and changes were worse than predicting none. A melt compensates each charge and these cells don't, and the errors follow the defect's charge, by about 1 eV for each unit.", "definitions": "A level is the Fermi level at which two relaxed charges are equal in energy, whatever barrier lies between them. A vertical level keeps the atoms of its first charge, and has no attraction between electron and hole. Each method's edges are its own highest filled and lowest empty levels of the same cell with nothing added. They can be tail states, and they and the film's own traps can lie on the miscoordinated atoms that a fast quench leaves. U is the level at which a charge gains an electron less that at which it loses one. A carrier counts as spread if under about half of it lies in a sphere of 15 atoms' volume. So small a cell can't hold a shallow, hydrogen-like state. A state with no unpaired electron is spin-restricted. Each method has its own state of each charge, which is the lowest that it found, except that one with a spread carrier has to be 0.7 eV lower to count. Charges that weren't tried can be lower, as the film itself can trap further carriers. A bond is any contact within 0.45 Å of the covalent radii's sum that no third atom bridges at over 80°. An atom's spin or share is that in its Voronoi cell.", "charges_tried": ["0", "−1", "−2"], "site": "6 of 6", "the_host_cells_atoms_by_number_of_bonds_in_r2scan": {"O": {"2": 15, "3": 45, "4": 12}, "Ti": {"5": 8, "6": 23, "7": 5}}, "structure_before_relaxing_made_from_the_r2scan_host": {"lattice_angstrom": [[10.582, -0.169, -0.152], [-0.168, 10.951, 0.12], [-0.153, 0.122, 10.548]], "positions_angstrom": {"O1": [-0.01, 3.15, 8.22], "O2": [9.37, 5.27, 8.88], "O3": [4.66, -0.02, 1.69], "O4": [3.52, 3.83, 6.7], "O5": [1.16, 2.45, 2.52], "O6": [7.96, 3.39, 7.78], "O7": [9.93, 7.89, 6.51], "O8": [0.43, 7.26, 8.75], "O9": [1.83, 9.92, 9.15], "O10": [1.32, 9.81, 6.56], "O11": [4.61, 10.17, 10.16], "O12": [5.74, 5.97, 4.16], "O13": [5.62, 3.78, 8.56], "O14": [8.03, 3.57, 0.27], "O15": [0.67, 0.61, 4.63], "O16": [9.16, 1.46, 3.09], "O17": [7.42, 1.65, 5.21], "O18": [1.47, 5.74, 0.22], "O19": [4.72, 2.76, 0.78], "O20": [10.18, -0.33, 0.87], "O21": [1.76, 2.77, 5.14], "O22": [5.36, 8.09, 8.54], "O23": [0.26, 4.29, 3.61], "O24": [9.64, 9.71, 8.53], "O25": [5.68, 10.99, 4.35], "O26": [4.63, 3.5, 3.89], "O27": [6.1, 4.71, 1.46], "O28": [6.47, 1.17, 0.17], "O29": [2.71, 4.11, 1.88], "O30": [10.23, 8.82, 3.35], "O31": [8.55, 1.42, 9.38], "O32": [7.33, 10.29, 2.22], "O33": [3.77, 10.02, 7.43], "O34": [6.11, 7.77, 0.71], "O35": [7.59, 6.44, 2.45], "O36": [2.42, 8.8, 2.45], "O37": [0.41, 1.0, 9.59], "O38": [1.6, 11.02, 2.26], "O39": [7.51, 7.66, 5.13], "O40": [1.88, 4.78, 8.23], "O41": [8.64, 7.13, 0.03], "O42": [3.81, 5.35, 9.89], "O43": [2.73, 7.62, 7.74], "O44": [9.64, 6.5, 4.27], "O45": [8.19, 5.31, 6.35], "O46": [0.36, 5.3, 6.32], "O47": [4.0, 1.53, 8.75], "O48": [7.36, 9.68, 10.12], "O49": [9.75, 5.23, 1.09], "O50": [1.84, 1.57, 7.21], "O51": [6.51, 9.68, 6.74], "O52": [2.88, 5.04, 4.55], "O53": [3.11, 10.13, 4.9], "O54": [6.7, 5.86, 9.69], "O55": [5.56, 5.92, 6.8], "O56": [6.58, 1.99, 2.82], "O57": [8.51, 10.13, 4.84], "O58": [3.34, 1.38, 3.77], "O59": [4.65, 8.32, 5.73], "O60": [1.79, 7.45, 5.09], "O61": [7.66, 7.31, 7.89], "O62": [5.93, 3.48, 5.94], "O63": [0.57, 8.12, 0.8], "O64": [5.29, 8.68, 2.81], "O65": [2.96, 7.82, 10.3], "O66": [0.15, 3.09, 0.41], "O67": [2.66, 1.29, 0.13], "O68": [7.97, 4.11, 4.16], "O69": [9.87, 2.75, 5.64], "O70": [4.68, 1.25, 6.09], "O71": [1.31, 6.26, 2.64], "O72": [4.0, 6.35, 1.9], "Ti73": [6.78, 5.05, 8.0], "Ti74": [7.83, 5.43, 0.76], "Ti75": [2.17, 0.76, 5.47], "Ti76": [6.95, 7.91, 9.56], "Ti77": [10.16, 6.58, 10.28], "Ti78": [2.37, 7.3, 1.41], "Ti79": [5.65, 1.98, 4.56], "Ti80": [6.58, 2.72, 1.18], "Ti81": [0.74, 4.36, 1.75], "Ti82": [4.63, 4.91, 5.28], "Ti83": [11.09, 9.3, 1.92], "Ti84": [7.84, 5.87, 4.22], "Ti85": [0.95, 1.36, 0.87], "Ti86": [4.27, 4.63, 0.94], "Ti87": [-0.04, 2.32, 4.13], "Ti88": [3.79, 9.01, 8.99], "Ti89": [0.86, 6.01, 4.39], "Ti90": [5.02, 10.27, 5.98], "Ti91": [7.78, 0.33, 3.63], "Ti92": [4.69, 2.73, 7.41], "Ti93": [8.13, 3.26, 5.85], "Ti94": [9.2, 3.14, 9.23], "Ti95": [3.24, 10.59, 3.04], "Ti96": [9.7, 6.07, 7.18], "Ti97": [6.29, 7.83, 6.63], "Ti98": [2.78, 3.29, 3.62], "Ti99": [9.21, 8.47, 4.88], "Ti100": [4.68, 1.02, -0.04], "Ti101": [2.35, 6.23, 9.11], "Ti102": [1.21, 3.59, 6.98], "Ti103": [0.48, 9.05, 8.02], "Ti104": [9.09, -0.21, 9.76], "Ti105": [2.06, 0.79, 8.9], "Ti106": [2.75, 8.54, 6.1], "Ti107": [5.65, 6.99, 2.47], "Ti108": [5.99, 9.63, 1.24]}}, "gap_in_hse06_ev": 4.19, "gap_in_r2scan_ev": 2.93, "levels": [{"charges": "0/−1", "above_valence_edge_in_hse06_ev": 3.46, "below_conduction_edge_in_hse06_ev": 0.73, "above_valence_edge_in_r2scan_ev": 2.9}, {"charges": "−1/−2", "above_valence_edge_in_hse06_ev": 4.15, "below_conduction_edge_in_hse06_ev": 0.03, "above_valence_edge_in_r2scan_ev": 3.13}, {"charges": "0/−2", "above_valence_edge_in_hse06_ev": 3.81, "below_conduction_edge_in_hse06_ev": 0.38, "above_valence_edge_in_r2scan_ev": 3.02}], "vertical_levels": [{"from_charge": "−1", "to_charge": "0", "above_valence_edge_in_hse06_ev": 2.28, "below_conduction_edge_in_hse06_ev": 1.91}, {"from_charge": "−2", "to_charge": "−1", "above_valence_edge_in_hse06_ev": 2.92, "below_conduction_edge_in_hse06_ev": 1.27}], "u_by_charge_in_hse06_ev": {"−1": 0.7}, "states_in_hse06": [{"charge": "0", "unpaired_electrons": 0, "lowest_of_the_charges_tried_at_fermi_levels": "below 3.46 eV", "unpaired_electrons_tried_in_either_method": [0], "starts": {"HSE06": 1, "r²SCAN": 1}, "largest_force_ev_per_angstrom": 0.024}, {"charge": "−1", "unpaired_electrons": 1, "carriers": "bound", "lowest_of_the_charges_tried_at_fermi_levels": "above 3.46 eV and below 4.15 eV", "correction_included_in_hse06_ev": 0.03, "atoms_with_most_spin": [{"atom": "Ti96", "spin": 0.88, "bonds": "O at 1.95, O at 2.00, O at 2.02, O at 2.21, O at 2.22, O at 2.25 Å"}], "other_minima": [{"uncorrected_energy_over_this_in_hse06_ev": 0.07, "unpaired_electrons": 1}, {"uncorrected_energy_over_this_in_hse06_ev": 0.22, "unpaired_electrons": 1}, {"uncorrected_energy_over_this_in_hse06_ev": 0.4, "unpaired_electrons": 1}, {"uncorrected_energy_over_this_in_hse06_ev": 0.54, "unpaired_electrons": 1}], "unpaired_electrons_tried_in_either_method": [1], "starts": {"HSE06": 7, "r²SCAN": 7}, "largest_force_ev_per_angstrom": 0.046, "relaxed_positions_of_atoms_that_moved_over_0.15_angstrom": {"O45": [8.06, 5.26, 6.29], "O46": [0.45, 5.25, 6.21], "Ti96": [9.57, 6.21, 7.25], "Ti102": [1.26, 3.74, 6.91]}}, {"charge": "−2", "unpaired_electrons": 0, "carriers": "bound", "lowest_of_the_charges_tried_at_fermi_levels": "above 4.15 eV", "correction_included_in_hse06_ev": 0.14, "trapped_pairs": [{"what": "a pair of electrons", "mainly_on": [{"atom": "Ti89", "share": 0.25, "bonds": "O at 1.91, O at 1.98, O at 2.02, O at 2.04, O at 2.14, O at 2.14, O at 2.52 Å"}, {"atom": "Ti98", "share": 0.23, "bonds": "O at 1.92, O at 1.94, O at 1.94, O at 2.06, O at 2.07, O at 2.07 Å"}, {"atom": "Ti81", "share": 0.19, "bonds": "O at 1.93, O at 2.00, O at 2.00, O at 2.04, O at 2.06, O at 2.08, O at 2.25 Å"}]}], "other_minima": [{"uncorrected_energy_over_this_in_hse06_ev": 0.41, "unpaired_electrons": 0}, {"uncorrected_energy_over_this_in_hse06_ev": 0.63, "unpaired_electrons": 0}, {"uncorrected_energy_over_this_in_hse06_ev": 0.77, "unpaired_electrons": 0}], "unpaired_electrons_tried_in_either_method": [0], "starts": {"HSE06": 6, "r²SCAN": 17}, "largest_force_ev_per_angstrom": 0.039, "relaxed_positions_of_atoms_that_moved_over_0.15_angstrom": {"O15": [0.7, 0.89, 4.79], "O21": [1.49, 3.46, 5.04], "O23": [-0.25, 4.36, 3.48], "O24": [9.73, 9.8, 8.44], "O48": [7.47, 9.68, 9.96], "O52": [3.1, 5.19, 4.5], "O57": [8.45, 10.02, 4.7], "O58": [3.18, 1.36, 3.96], "O60": [1.83, 7.27, 5.13], "O68": [7.81, 4.11, 4.27], "Ti73": [6.67, 4.93, 8.04], "Ti75": [2.12, 0.52, 5.58], "Ti81": [0.83, 4.42, 1.87], "Ti87": [-0.17, 2.54, 4.09], "Ti89": [1.15, 5.48, 4.42], "Ti106": [2.74, 8.39, 6.01]}}]}